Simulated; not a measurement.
{"formula": "LaPd2In2", "space_group": "I4/mmm", "property": "Bader charges", "method": {"name": "r²SCAN, with Bader's analysis of the density", "program": "our DFT code", "known_error": "In our tests on over 100 crystals, our DFT code's and VASP's mean charges of an element differed by 0.01 e in the median, and by about 0.3 e at most, in perchlorates, where our DFT code's match a calculation with all the electrons."}, "notes": ["A Bader charge is not an oxidation state: in a salt it's usually smaller, and in an alloy it also counts how the atoms share the space.", "Our own script averages the atoms' charges, and gives any maximum of the density on a bond between two like atoms of a non-metal or metalloid to those atoms.", "Electrons between the atoms, as in an electride, count as an atom's unless the density has a maximum there."], "structure": {"cell": {"a": 4.388, "c": 11.821}, "sites": [["La", "2a", 0, 0, 0], ["Pd", "4e", 0, 0, 0.3877], ["In", "4d", 0, 0.5, 0.25]], "relaxed_in": "r²SCAN", "starting_structure": "a calculated one from the Alexandria database"}, "values": {"mean_charges_e": {"La": 1.63, "Pd": -1.04, "In": 0.22}, "mean_basin_volumes_Å3": {"La": 23.7, "Pd": 23.9, "In": 21.1}}, "ground_state": {"method": "r²SCAN", "program": "our DFT code", "energy_above_hull_meV_per_atom": 76, "magnetic_order": "none"}, "notes_on_the_results": {"notes": ["The remaining notes are on the crystal's structure and ground state.", "Another structure of this formula, one from Alexandria in space group P2_1/m, lies 47 meV per atom below the crystal."]}, "run_times": {"this_property": ["Our DFT code, r²SCAN single point with Bader charges (5 atoms, 864 k-points): 26 s on 4 vCPUs (Intel Xeon)."]}}